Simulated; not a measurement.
{"formula": "Mn2TiV3(PO4)6", "space_group": "R3", "property": "surface energy and work function", "of": {"face": "(1 0 -1 1)", "terminations": ["V, with O at 0.36 Å and O at 0.67 Å beneath it as cut", "O, with O at 0.21 Å and PO at 0.48 Å beneath it as cut"]}, "method": {"name": "r²SCAN on a slab", "program": "dft", "known_error": "In our r²SCAN tests on four faces of Fe and Ni, work functions were 0.25 to 1.0 eV too low, and Fe's mean surface energy matched measurement; other magnets' are untested."}, "notes": ["The slab was started in the crystal's magnetic order, and no other was tried at the face.", "The surface stress is rough: in our test on one face of a metal, it went from 0.8 to 1.9 N/m with the mesh and the thickness.", "The moments are sizes, for each element's outermost atoms, however deep those lie. Each is within a sphere whose radius is about 0.4 of its atom's shortest bond, so a change in that bond at the face changes the value by that alone.", "The cut breaks 6.3 V–O (1.89 to 2.03 Å), 3.2 P–O (1.54 to 1.55 Å) and 1.6 Mn–O (2.21 Å) bonds per nm², for the two new faces together.", "The slab's two sides differ, so its energy and stress are their means, and any pair of numbers is in the order of the terminations.", "The slab's atoms weren't shaken in DFT, so any distortion that orders the orbitals at the face may have been missed. In our tests with a U on six faces whose ions have a choice of orbitals, shaking lowered two surface energies, by 12 and 23%.", "The slab is bare and stoichiometric. A learned potential (PET-OMat) chose its cut and starting positions, from which r²SCAN relaxed it, with its middle held. A reconstruction may have been missed, and no other thickness was tried.", "The remaining notes are on the crystal's structure and ground state.", "Without a U, r²SCAN can turn an insulating oxide or halide with moments into a metal.", "r²SCAN can give a metal moments that are too large, or that the real one lacks, and can choose the wrong order."], "caution": "Some of these results are doubtful; see the notes after them.", "values": {"mean_surface_energy_J_per_m2": 1.27, "work_function_eV": [5.86, 7.06], "mean_tensile_surface_stress_averaged_over_directions_N_per_m": 0.2, "outer_atoms_move_out_from_slab_middle_A": [{"V": -1.01}, {"O": -0.01}], "moment_within_spheres_of_topmost_atoms_μB": [{"V": 1.35, "Mn": 4.17}, {"V": 0.09, "Mn": 4.04}], "their_moment_within_spheres_in_the_crystal_μB": [{"V": 1.26, "Mn": 4.29}, {"V": 1.34, "Mn": 4.28}]}, "structure": {"cell": {"a": 8.553, "c": 20.789}, "sites": [["Mn", "3a", 0, 0, -0.0008], ["Mn", "3a", 0, 0, 0.4982], ["Ti", "3a", 0, 0, 0.6443], ["V", "3a", 0, 0, 0.1418], ["V", "3a", 0, 0, 0.3562], ["V", "3a", 0, 0, 0.8584], ["P", "9b", 0.0013, 0.7104, 0.2493], ["P", "9b", 0.0414, 0.3748, 0.4175], ["O", "9b", -0.0034, 0.1862, 0.6903], ["O", "9b", 0.0029, 0.8087, 0.1882], ["O", "9b", 0.022, 0.8342, 0.9219], ["O", "9b", 0.0179, 0.1842, 0.4208], ["O", "9b", 0.1394, 0.661, 0.9767], ["O", "9b", 0.14, 0.4726, 0.4778], ["O", "9b", 0.17, 0.4793, 0.7437], ["O", "9b", 0.1691, 0.686, 0.245]], "relaxed_in": "r²SCAN", "starting_structure": "a calculated one from the Materials Project", "slab": {"atoms": 72, "thickness_A": 13.9, "surface_cell": {"a": 8.56, "b": 8.52, "gamma": 120.2}}}, "ground_state": {"method": "r²SCAN", "program": "dft", "energy_above_hull_meV_per_atom": 3, "magnetic_order": "ferrimagnetic", "kind_of_order_is_decided_in_this_method": false}, "notes_on_the_results": {"notes": ["Relaxing forms new P–O bonds of 1.61 Å in place of severed ones.", "It moves O atoms by up to 1.6 Å, so the values are of a face that has rearranged, and may no longer end as it was cut.", "In r²SCAN+U (U = 1.7 eV on Mn, 1.4 eV on Ti and 1 eV on V) the crystal has a gap of 0.46 eV. Here it's relaxed and cut without the U, which our slabs keep only for closed shells, or for magnets with a clear gap. The slab's d or f electrons may still have settled in other orbitals than the crystal's, which isn't checked directly.", "Another cut of this face gives 1.38 J/m², as the mean of its two sides.", "The remaining notes are on the crystal's structure and ground state.", "The magnetic order is undecided, since the lowest states are too close to rank with confidence.", "A distortion to a lower symmetry strains the crystal by up to 0.3% and shifts atoms by up to 0.03 Å, which is averaged out in the structure that is given.", "The ground state's Fermi level lies about 0.8 eV above a gap of about 0.3 eV, with 5 electrons between them for every 36 atoms, and about 0.1 eV below a gap of about 0.3 eV, with 1 hole between them for every 36 atoms."]}, "run_times": {"this_property": ["The learned potential PET-OMat, first guess at the structure, which DFT may not use (72 atoms): 30 s on 4 vCPUs (AMD EPYC).", "The learned potential PET-OMat, screening and relaxations of candidate slabs, 5 runs: from 14 s (at most 96 atoms) to 24 min (at most 197 atoms, 7 faces) on 16 vCPUs (AMD EPYC), summing to 40 min.", "r²SCAN relaxation in a fixed cell, 2 runs (144 atoms, 15 k-points, spin-polarised, cell with vacuum): 14 min (7 steps) and 25 min (9 steps) on 32 vCPUs (Intel Xeon).", "r²SCAN relaxation in a fixed cell, 2 runs (72 atoms, 25 k-points, spin-polarised, cell with vacuum, 10 steps): 11 min each on 16 vCPUs (Intel Xeon).", "r²SCAN single point, 5 runs (spin-polarised): from 14 min (72 atoms, 245 k-points) to 25 min (144 atoms, 28 k-points, cell with vacuum) on 32 vCPUs (Intel Xeon), summing to 84 min.", "r²SCAN single point, 2 runs (72 atoms, 49 k-points, spin-polarised, cell with vacuum): 17 min each on 16 vCPUs (Intel Xeon).", "Together these used 91 vCPU-hours.", "These runs were for 4 cuts of its faces together."]}}